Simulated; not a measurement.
{"formula": "SrCa2F6", "space_group": "I4/mmm", "property": "Seebeck coefficient against doping and temperature", "of": {"carriers": "holes"}, "method": {"name": "Boltzmann equation at a constant relaxation time, on HSE06's bands with spin–orbit coupling, as our own script fitted them to its levels and r²SCAN's", "program": "The DFT code and BoltzTraP2 26.3.1", "known_error": "In our only tests with gaps over 1 eV in r²SCAN, on three oxides and TiCoSb, whose gaps reach 2.2 eV, it fell short of all 14 measured coefficients, typically by a third. Our checks add no k-points between the lines that a note describes, so a value can occasionally be off by several times what they show, above all where many bands cross near an edge, as in a supercell."}, "notes": ["Each mass is that of one parabolic band with as many holes and the same conductivity or Seebeck coefficient.", "The values without an axis are for grains of all orientations side by side.", "While one sign of carrier conducts, the coefficient depends on how the relaxation time changes with energy, and not on its length. The second set of values has scattering in proportion to the density of states, which in doped crystals missed measurements by more, nearly always falling short, and sometimes had the wrong sign.", "Doping only moves the Fermi level in the static crystal's bands, which is crude at 10²¹ per cm³. Phonon drag and polarons are left out, and whether the crystal can be so doped or so heated isn't calculated.", "The remaining notes are on the crystal's structure and ground state.", "The gap of a halide in r²SCAN is typically 25 to 35% too narrow, by our tests."], "caution": "Some of these results are doubtful; see the notes after them.", "values": {"net_doping_per_cm3": [1e+18, 1e+19, 1e+20, 1e+21], "seebeck_coefficient_microvolt_per_K": {"300 K": [766, 568, 371, 191], "600 K": [872, 673, 475, 282], "900 K": [929, 731, 533, 336]}, "seebeck_coefficient_with_scattering_by_density_of_states_microvolt_per_K": {"300 K": [690, 491, 295, 113], "600 K": [793, 594, 396, 204], "900 K": [863, 664, 466, 272]}, "seebeck_coefficient_by_axis_microvolt_per_K": {"a": {"300 K": [765, 566, 370, 193], "600 K": [875, 676, 478, 285], "900 K": [934, 735, 537, 341]}, "c": {"300 K": [770, 572, 374, 184], "600 K": [863, 664, 466, 272], "900 K": [914, 715, 517, 320]}}, "conductivity_over_relaxation_time_1e18_per_ohm_m_s": {"300 K": [0.011, 0.11, 1.1, 9.9], "600 K": [0.0073, 0.073, 0.73, 7.0], "900 K": [0.0055, 0.055, 0.55, 5.4]}, "conductivity_over_relaxation_time_by_axis_1e18_per_ohm_m_s": {"a": {"300 K": [0.012, 0.12, 1.2, 11], "600 K": [0.0084, 0.084, 0.83, 8.0], "900 K": [0.0064, 0.064, 0.64, 6.2]}, "c": {"300 K": [0.0078, 0.078, 0.78, 7.5], "600 K": [0.0052, 0.052, 0.52, 5.0], "900 K": [0.0037, 0.037, 0.37, 3.6]}}, "fermi_level_below_the_valence_band_top_eV": {"300 K": [-0.16, -0.1, -0.04, 0.03], "600 K": [-0.4, -0.28, -0.16, -0.04], "900 K": [-0.66, -0.48, -0.3, -0.12]}, "conductivity_mass_in_electron_masses": {"300 K": [2.6, 2.6, 2.7, 2.9], "600 K": [3.8, 3.8, 3.9, 4.0], "900 K": [5.1, 5.1, 5.1, 5.3]}, "seebeck_mass_in_electron_masses": {"300 K": [8.3, 8.3, 8.3, 8.9], "600 K": [9.4, 9.4, 9.4, 9.5], "900 K": [9.7, 9.7, 9.7, 9.8]}, "highest_power_factor_over_relaxation_time_1e10_W_per_m_K2_s": {"300 K": 36, "600 K": 55, "900 K": 61}, "doping_at_that_power_factor_per_cm3": {"300 K": 1e+21, "600 K": 1e+21, "900 K": 1e+21}, "seebeck_coefficient_at_that_power_factor_microvolt_per_K": {"300 K": 191, "600 K": 282, "900 K": 336}, "gap_of_these_bands_eV": 9.16}, "structure": {"cell": {"a": 3.923, "c": 16.751}, "sites": [["Sr", "2a", 0, 0, 0], ["Ca", "4e", 0, 0, 0.3302], ["F", "4d", 0, 0.5, 0.25], ["F", "8g", 0, 0.5, 0.0892]], "relaxed_in": "r²SCAN", "starting_structure": "a calculated one from the Alexandria database"}, "ground_state": {"method": "r²SCAN", "program": "dft", "energy_above_hull_meV_per_atom": 14, "magnetic_order": "none"}, "notes_on_the_results": {"notes": ["The bands are r²SCAN's, corrected by a fit to HSE06's own levels at 42 k-points. Near the edges the fit misses a point that is left out of it by about 2 meV, on average.", "The bands have a gap of 9.16 eV, against a gap of 7.72 eV in r²SCAN with spin–orbit coupling.", "Within 0.3 eV of their top, the valence bands have maxima at the zone-boundary point k = (0.5, 0.5, 0) (one valley), at the zone-boundary point k = (0, 0, 1) (one valley, 0.01 eV lower), at the zone-boundary point k = (0.5, 0.5, 0.5) (2 valleys, 0.03 eV lower), at the zone-boundary point k = (0.5, 0.5, 0) (2 valleys, 0.07 eV lower) and further off at other points. Here k is in the reciprocal axes of the conventional cell. Valleys with a barrier of under 15 meV between them count as one. Where two bands cross, the interpolation can make the crossing look like a valley.", "The sums count the calculated bands' states within 1.2 eV of the band edges, with BoltzTraP2's limit on the Fermi function's argument (fd._FD_XMAX) set to 60. For the second set, our script finds the mean squared velocity at each energy in bins of 0.005 meV, on up to eight randomly shifted k-meshes.", "BoltzTraP2 interpolated the bands from 385 k-points that symmetry leaves distinct, and misses further points near the edges by about 1 meV. The crystal's lattice planes lie up to 8.4 Å apart, so each k-point near a band edge was put on a line of 16 across the zone, at right angles to those planes. As a check, the sums were repeated with lines of half as many, and with a Fourier series that is smoother from one line to the next, each time with other random shifts. That changes the given tables of Seebeck coefficients and conductivities by 4% or less, with a coefficient's size taken as at least 86 μV/K and at most 500.", "The highest power factor is sought among the dopings of 10¹⁷ to 10²¹ per cm³ that give the coefficient the carriers' own sign, and leave the Fermi level within 0.5 eV of the gap. At 300, 600 and 900 K it is still rising at one of those limits."]}, "run_times": {"this_property": ["r²SCAN+SOC single point with band energies, 2 runs (9 atoms, 64 k-points): 18 s (bands at 113 k-points) and 23 s (bands at 48 k-points) on 16 vCPUs.", "r²SCAN+SOC single point with band energies, 2 runs (9 atoms, 64 k-points): 8 s (bands at 3 k-points) and 10 s (bands at 12 k-points) on 4 vCPUs (AMD EPYC).", "Gaussian-process model of a hybrid's correction to the bands, 3 runs: 1 to 2 s each on 4 vCPUs (AMD EPYC), summing to 5 s.", "HSE06+SOC single point with band energies, 2 runs (9 atoms, 75 k-points, light settings): 50 s (bands at 18 k-points) and 50 s (bands at 12 k-points) on 16 vCPUs.", "r²SCAN+SOC single point with band energies, 2 runs (9 atoms, 64 k-points): 15 s (bands at 134 k-points) and 16 s (bands at 133 k-points) on 16 vCPUs (Intel Xeon).", "BoltzTraP2, band interpolation and Boltzmann transport, 3 runs (9 atoms, 13 bands): from 24 s to 38 s (both of those: 385 irreducible k-points) on 4 vCPUs (AMD EPYC), summing to 94 s.", "BoltzTraP2, band interpolation and search for valleys (9 atoms, 13 bands, 124 irreducible k-points): 3 s on 4 vCPUs (AMD EPYC).", "Together these used 54 vCPU-minutes."]}}